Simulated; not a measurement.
{"formula": "Sr3InO", "space_group": "C2/c", "property": "band gap", "method": {"name": "HSE06, without phonons or spin–orbit coupling, but for the values that name the coupling", "program": "dft", "known_error": "In our tests HSE06 closed several narrow gaps, of up to 0.3 eV, and an optical one of 0.75 eV. A zero can also be false where the real crystal has a lower symmetry."}, "notes": ["The calculation keeps the crystal's symmetry, so it could miss a gap that needs orbitals or charges to order, or atoms to pair."], "values": {"band_gap_eV": 0.0, "band_gap_with_spin_orbit_eV": 0.0}, "structure": {"cell": {"a": 7.365, "b": 12.674, "c": 6.996, "beta": 102.85}, "sites": [["Sr", "4e", 0, 0.2375, 0.25], ["Sr", "8f", 0.2179, 0.0382, 0.0039], ["In", "4e", 0, 0.7325, 0.25], ["O", "4e", 0, 0.0496, 0.25]], "relaxed_in": "r²SCAN+rVV10", "starting_structure": "a calculated one from the Alexandria database"}, "ground_state": {"method": "r²SCAN+rVV10", "program": "dft", "energy_above_hull_meV_per_atom": 114, "band_gap_eV": 0.0, "magnetic_order": "none"}, "notes_on_the_results": {"notes": ["When HSE06 is made self-consistent with spin–orbit coupling, there is still no gap.", "The remaining notes are on the crystal's structure and ground state.", "The crystal lies 114 meV per atom above another structure of this formula, one from OQMD in space group Pm-3m."]}, "run_times": {"this_property": ["HSE06 single point with band energies (10 atoms, 60 k-points, bands at 9 k-points): 30 s on 16 vCPUs (AMD EPYC).", "r²SCAN+SOC single point with band energies (10 atoms, 96 k-points, with a search for the band edges over many further k-points): 32 s on 16 vCPUs (AMD EPYC).", "HSE06+SOC single point with band energies (10 atoms, 60 k-points, bands at 3 k-points): 2.0 min on 32 vCPUs (AMD EPYC).", "r²SCAN single point (10 atoms, 30 k-points): 9 s on 4 vCPUs (AMD EPYC).", "r²SCAN single point (10 atoms, 288 k-points): 12 s on 16 vCPUs (AMD EPYC).", "r²SCAN single point with band energies (10 atoms, 135 k-points, bands at 209 k-points): 17 s on 16 vCPUs (AMD EPYC).", "Together these used 89 vCPU-minutes."]}}